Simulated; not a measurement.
{"material": "amorphous Sb₁₉Ge₇Te₄₄S₃₀", "family": "selector and phase-change alloys", "design": {"base": "Te", "second": "Ge", "second_percent": 7, "third": "S", "third_percent": 30, "fourth": "Sb", "fourth_percent": 19}, "nominal_atomic_percent": {"Ge": 7.0, "S": 30.0, "Sb": 19.0, "Te": 44.0}, "method": "One cell of this glass, which learned potentials quenched from the melt and DFT then relaxed. One cell's values scatter about the glass's. The melts were cooled under a load, which was chosen to bring six trial glasses near their measured densities. So fast a quench leaves more disorder than a real glass has, and the composition may really crystallise or unmix. VASP then calculated the cells in r²SCAN+rVV10 at one k-point, without spin. A cell counts as relaxed if no force is over 0.15 eV/Å. A learned potential proposes how the ions follow a strain or a field, and directions in which it slides are pinned. That can leave one cell's modulus a fifth too high. The moduli are Voigt's averages, an upper bound. Neighbours are counted within 0.4 Å of the sum of their covalent radii but not across four-membered rings, and their means are over the atoms. The mean bond length averages each kind of bond's median. The formation energy is from the elements' crystals and molecules, whose runs had their own cutoff and k-meshes, with no correction. The electrons' responses are plain r²SCAN's. The spectrum is of independent electrons on a finer mesh, with the empty bands raised by HSE06's shift. Tauc's line is fitted where α is 100,000 to 400,000 per cm. The index is at 1550 nm, from that spectrum alone. The index leaves out the defects' absorption, below the Tauc gap or under 0.25 eV in r²SCAN. A nearly gapless cell's index can be a fifth from the others'.", "check_against_measurements": {"summary": "Against measurements on chalcogenide films and glasses, this method's mean error, and its root-mean-square error in a change, were: density 3% low and 4% (32 cases, and 1 with no value); Young's modulus 14% low and 20% (32 cases); index 7% high and 11% (18 cases); dielectric constant κ 4% high and 24% (8 cases, and 2 with no value); Tauc gap 22% low and 29% (27 cases). Over amorphous materials of all sorts, they were 1% high and 2% for 50 bond lengths, and 1% high and 13% for 53 coordination numbers. Between like materials the Tauc gap did no better than predicting no change. There were too few cases to judge dielectric constant κ. No formation energy or thermal conductivity was compared.", "properties": {"density": {"bar": "met", "least_change_taken_as_resolved": "10%"}, "Young's modulus": {"bar": "missed, with an error in a change of 20%, against a bar of 13% and 44% for predicting no change", "least_change_taken_as_resolved": "22%"}, "refractive index": {"bar": "missed, with an error in a change of 11%, against a bar of 3.5% and 22% for predicting no change", "least_change_taken_as_resolved": "13%"}, "mean bond length": {"bar": "missed, with an error in a change of 2.7% among films, against a bar of 2% and 22% for predicting no change", "least_change_taken_as_resolved": "4%"}, "mean coordination number": {"bar": "missed, with an error in a change of 13% (15% among films), against a bar of 10% and 69% for predicting no change", "least_change_taken_as_resolved": "17%"}}, "failed": {"Tauc gap, between like materials": "an error in a change of 29%, against a bar of 9% and 24% for predicting no change"}}, "atoms_in_the_cell": {"Ge": 7, "S": 29, "Sb": 18, "Te": 43}, "density_g_per_cm3": 4.955, "youngs_modulus_gpa": 18.579, "mean_coordination": 2.495, "mean_bond_length_angstrom": 2.632, "formation_energy_ev_per_atom": -0.078, "refractive_index": 4.0, "tauc_gap_ev": 0.716, "bulk_modulus_gpa": 16.452, "shear_modulus_gpa": 7.081, "hse06_gap_between_levels_at_gamma_ev": 0.317, "failures": ["It gave no response to a field. Its gap in r²SCAN is under 0.25 eV, which is too narrow for a finite field."], "structure_from_the_learned_potential": {"cubic_cell_side_angstrom": 14.482, "positions_angstrom": {"Ge": [[11.06, 8.129, 14.421], [11.871, 12.812, 1.713], [12.873, 10.833, 13.307], [11.066, 3.251, 9.424], [5.075, 10.138, 13.488], [0.047, 13.51, 11.818], [9.204, 5.827, 1.945]], "S": [[0.8, 11.975, 7.755], [12.848, 13.342, 10.385], [9.53, 13.9, 8.658], [9.287, 9.423, 0.195], [11.031, 2.552, 7.326], [13.041, 9.128, 0.253], [13.466, 11.561, 2.571], [8.217, 5.544, 14.399], [12.11, 10.079, 11.373], [3.222, 10.28, 10.302], [6.409, 8.558, 12.579], [12.853, 2.554, 10.528], [2.705, 12.442, 4.605], [3.218, 8.966, 14.006], [0.65, 7.946, 11.789], [1.831, 14.052, 10.655], [9.907, 12.315, 2.685], [11.066, 7.093, 12.422], [11.106, 5.451, 9.146], [11.253, 6.705, 1.646], [11.916, 0.516, 1.967], [11.478, 12.4, 13.987], [10.258, 7.634, 5.416], [10.066, 0.477, 5.279], [2.847, 0.317, 7.493], [0.482, 11.603, 12.994], [2.185, 4.813, 4.107], [9.252, 2.484, 10.429], [13.827, 0.614, 13.206]], "Sb": [[11.76, 0.737, 11.891], [14.105, 11.954, 5.064], [3.202, 12.389, 7.045], [9.016, 13.023, 6.396], [2.23, 3.559, 1.268], [5.083, 8.642, 9.735], [2.156, 0.373, 4.329], [4.609, 5.781, 3.914], [8.619, 9.747, 12.282], [0.537, 14.38, 8.479], [9.499, 0.294, 2.912], [14.378, 9.849, 10.349], [7.784, 7.911, 5.776], [10.578, 9.819, 4.201], [8.239, 1.477, 8.352], [13.716, 6.221, 10.772], [10.475, 4.957, 6.738], [9.715, 5.022, 12.524]], "Te": [[8.933, 8.99, 8.404], [0.138, 3.284, 7.468], [1.146, 0.05, 1.681], [11.618, 11.261, 6.421], [8.284, 2.289, 14.195], [6.195, 14.159, 6.313], [13.946, 0.308, 5.231], [14.012, 4.355, 13.148], [4.672, 1.104, 13.814], [7.577, 4.96, 7.406], [12.541, 3.877, 3.468], [5.846, 3.435, 4.887], [7.617, 6.593, 9.687], [4.711, 4.868, 1.105], [0.665, 5.842, 0.672], [6.123, 0.602, 10.057], [8.242, 14.075, 0.07], [5.493, 2.171, 2.331], [9.769, 3.781, 3.588], [6.257, 11.09, 1.114], [2.546, 3.379, 6.028], [3.436, 6.406, 11.451], [1.343, 7.252, 7.494], [13.497, 5.615, 5.388], [1.528, 4.898, 9.551], [7.043, 10.806, 9.398], [5.577, 4.625, 11.199], [6.375, 14.008, 3.564], [11.103, 3.064, 14.063], [7.793, 10.484, 4.611], [2.461, 2.591, 13.068], [4.584, 11.859, 11.555], [13.15, 8.204, 8.404], [7.914, 12.573, 12.168], [4.096, 6.199, 7.03], [4.828, 8.91, 6.85], [3.353, 13.392, 0.63], [4.575, 2.752, 9.356], [7.258, 7.205, 2.849], [13.635, 8.031, 3.848], [1.457, 8.915, 5.116], [4.652, 9.772, 2.944], [2.349, 10.142, 1.439]]}}, "structure_relaxed_by_dft": {"cubic_cell_side_angstrom": 14.51, "positions_angstrom": {"Ge": [[11.15, 8.14, 0.023], [11.682, 12.876, 1.701], [12.851, 10.88, 13.345], [11.071, 3.242, 9.456], [5.33, 9.988, 13.561], [14.498, 13.564, 11.897], [9.334, 5.846, 2.05]], "S": [[0.678, 11.971, 7.75], [12.779, 13.394, 10.507], [9.435, 13.828, 8.517], [9.411, 9.474, 0.353], [11.055, 2.5, 7.363], [13.139, 9.143, 0.214], [13.287, 11.626, 2.536], [8.258, 5.608, 0.071], [12.148, 10.111, 11.383], [3.368, 10.011, 10.48], [6.704, 8.436, 12.658], [12.849, 2.575, 10.596], [2.618, 12.367, 4.614], [3.434, 8.861, 14.051], [0.669, 7.94, 11.767], [1.779, 14.039, 10.691], [9.734, 12.445, 2.734], [10.955, 7.188, 12.499], [11.156, 5.446, 9.109], [11.388, 6.726, 1.726], [11.749, 0.566, 1.825], [11.372, 12.409, 13.99], [10.414, 7.711, 5.525], [9.907, 0.822, 5.13], [2.786, 0.244, 7.502], [0.432, 11.67, 13.093], [2.199, 4.868, 4.105], [9.23, 2.466, 10.437], [13.814, 0.636, 13.302]], "Sb": [[11.743, 0.786, 11.987], [14.038, 11.997, 4.966], [3.09, 12.34, 7.043], [8.997, 13.26, 6.143], [2.246, 3.653, 1.254], [5.234, 8.438, 9.842], [2.272, 0.29, 4.226], [4.577, 5.853, 4.01], [8.856, 9.749, 12.45], [0.49, 14.364, 8.53], [9.342, 0.446, 2.767], [14.459, 9.893, 10.42], [7.945, 7.868, 5.915], [10.496, 9.889, 4.252], [8.229, 1.457, 8.328], [13.616, 6.348, 10.731], [10.558, 4.89, 6.675], [9.681, 5.037, 12.648]], "Te": [[9.018, 8.858, 8.766], [0.119, 3.242, 7.48], [1.241, 14.421, 1.607], [11.569, 11.432, 6.407], [8.371, 2.395, 14.262], [6.095, 14.287, 6.272], [14.023, 0.338, 5.049], [13.938, 4.492, 13.161], [4.612, 1.374, 13.713], [7.613, 4.917, 7.243], [12.749, 3.849, 3.433], [5.802, 3.417, 4.873], [7.758, 6.437, 9.679], [4.689, 5.073, 1.112], [0.58, 5.913, 0.686], [6.097, 0.532, 10.019], [7.755, 14.236, 14.462], [5.481, 2.326, 2.244], [9.966, 3.734, 3.589], [6.414, 11.085, 1.146], [2.448, 3.249, 5.897], [3.711, 6.324, 11.442], [1.335, 7.205, 7.515], [13.569, 5.712, 5.282], [1.294, 4.797, 9.539], [7.051, 10.778, 9.539], [5.661, 4.434, 11.2], [6.134, 14.129, 3.505], [11.249, 3.195, 14.135], [7.747, 10.531, 4.936], [2.299, 2.788, 13.041], [4.798, 11.685, 11.553], [13.235, 8.339, 8.379], [7.913, 12.56, 12.197], [4.059, 5.945, 7.105], [4.88, 8.637, 7.012], [3.424, 13.529, 0.255], [4.497, 2.652, 9.36], [7.406, 7.258, 3.053], [13.837, 8.144, 3.821], [1.668, 8.878, 5.167], [4.734, 9.83, 2.986], [2.552, 10.204, 1.347]]}}, "run_times": ["melt and quench on a learned NEP in LAMMPS, and an anneal on PET-MAD-S 1.6, 6 runs (97 to 103 atoms): 1,290 to 1,714 s each on 4 vCPUs (AMD EPYC).", "r²SCAN+rVV10 relaxation in VASP, 6 runs (97 to 103 atoms): 797 to 7,176 s each on 16 vCPUs (AMD EPYC, Intel Xeon).", "r²SCAN response to a field in VASP, with no result, 2 runs: 61 to 247 s each on 16 vCPUs (AMD EPYC, Intel Xeon).", "r²SCAN+rVV10 elastic constants in VASP, 6 runs (97 to 103 atoms): 979 to 2,709 s each on 16 vCPUs (AMD EPYC, Intel Xeon).", "HSE06 levels in VASP, 4 runs (97 to 103 atoms): 198 to 347 s each on 16 vCPUs (AMD EPYC).", "r²SCAN optical spectrum in VASP, 4 runs (97 to 103 atoms): 805 to 2,254 s each on 16 vCPUs (AMD EPYC).", "r²SCAN response to a field in VASP, 2 runs (97 to 103 atoms): 3,094 to 4,982 s each on 16 vCPUs (AMD EPYC).", "r²SCAN+rVV10 force constants in VASP, 2 runs (97 to 103 atoms): 573 to 762 s each on 16 vCPUs (Intel Xeon)."]}